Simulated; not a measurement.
{"formula": "Sc8PtZn2", "space_group": "C2/m", "property": "orbital make-up of the electronic states", "method": {"name": "r²SCAN, with Löwdin's projections of the states", "program": "our DFT code", "known_error": "In our tests on 61 crystals, our DFT code and VASP agreed within 0.05 eV on a centre and 1 point on a share nine times in ten, but another choice of orbitals often changes a share by 10 to 60% of itself, and typically moves a centre by 0.1 eV, or by 0.3 for an early metal's d and 0.7 for a metal's p."}, "notes": ["Our DFT code projects the states on free atoms' orbitals, made orthogonal by Löwdin's method, and our own script averages over energy, so counts and shares are approximate.", "A shell's centre is the mean energy of the middle 80% of its filled states, over all its element's atoms, and its marks are the means around their 10% and 90% points. Its count includes its share of the bonds, so a formally empty shell has one too.", "In our tests against measurement (in arXiv:1505.05245 and arXiv:2007.11150), r²SCAN put the d states of Zn and Cd 1.6 to 3.2 eV too high.", "Energies are from the Fermi level, and states are counted down to −12 eV, or −17 for Sc 3d and Zn 3d. A shell may have gaps between its marks, so its centre is a mean and needn't be a level. Weight in a distant band can pull a mark far out, and the centre too.", "Densities of states are of both spins, and are converged to about 5%, except beside narrow peaks and in dips. Those at the Fermi level are averaged over about 0.1 eV, so beside a steep edge they take in its tail.", "The rest of the states lies in shells that aren't named, such as most elements' outer s, or in no orbital, as between the atoms. Most metals' empty p shells aren't projected on, so their neighbours' counts and shares take in part of that weight.", "The d shell of Sc is wide enough to take in part of the neighbours' states, so its weight in the filled states and at the Fermi level can be too high.", "These states are calculated without spin–orbit coupling, which would split Pt 5d."], "caution": "The crystal's structure or ground state is in some doubt; see the notes after the results.", "structure": {"cell": {"a": 16.175, "b": 4.796, "c": 6.408, "beta": 110.46}, "sites": [["Sc", "4i", 0.0922, 0, 0.446], ["Sc", "4i", 0.1648, 0, 0.9681], ["Sc", "4i", 0.3028, 0, 0.6966], ["Sc", "4i", 0.4768, 0, 0.2197], ["Pt", "2a", 0, 0, 0], ["Zn", "4i", 0.3221, 0, 0.2991]], "relaxed_in": "r²SCAN", "starting_structure": "a calculated one from the Alexandria database"}, "values": {"filled_shells": {"Sc 3d": {"electrons_per_atom": 1.9, "centre_eV": -1.47, "lower_mark_eV": -4.1, "upper_mark_eV": -0.3}, "Pt 5d": {"electrons_per_atom": 8.9, "centre_eV": -4.22, "lower_mark_eV": -4.4, "upper_mark_eV": -3.8}, "Zn 3d": {"electrons_per_atom": 9.9, "centre_eV": -7.41, "lower_mark_eV": -7.5, "upper_mark_eV": -7.4}}, "states_at_the_fermi_level_per_eV_per_atom": 0.85, "mean_states_per_eV_per_atom_in_ranges_from_the_fermi_level": {"−1.5 to 0 eV": 0.8, "−0.3 to 0 eV": 0.68, "0 to 0.3 eV": 1.21, "0 to 1.5 eV": 1.47}, "shares_at_the_fermi_level_percent": {"Sc 3d": 80, "Pt 5d": 3, "Zn 3d": 1, "the rest": 16}, "states_at_the_fermi_level_per_eV_per_atom_of_its_element": {"Sc 3d": 0.94, "Pt 5d": 0.29, "Zn 3d": 0.024}}, "ground_state": {"method": "r²SCAN", "program": "our DFT code", "energy_above_hull_meV_per_atom": 62, "magnetic_order": "ferromagnetic", "kind_of_order_is_decided_in_this_method": false}, "notes_on_the_results": {"notes": ["Within 1.5 eV of the Fermi level the density of states, per eV and atom and averaged over about 0.1 eV, is highest (1.83) at +0.80 eV. Within 1.5 eV of the Fermi level it is lowest (0.45) at −0.50 eV.", "The remaining notes are on the crystal's structure and ground state.", "The magnetic order is undecided, since the lowest states are too close to rank with confidence. DFT often gives a metal weak moments that the real one lacks, so this one's may not be real."]}, "run_times": {"this_property": ["Our DFT code, r²SCAN single point with density of states (11 atoms, 384 k-points, 2,156-point k-mesh for the density of states, spin-polarised): 2.7 min on 16 vCPUs (AMD EPYC)."]}}